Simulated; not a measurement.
{"formula": "TbIrGe2", "space_group": "Immm", "property": "Mössbauer parameters", "of": {"nucleus": "193Ir"}, "method": {"name": "r²SCAN", "program": "our DFT code", "known_error": "These runs use's own PAW data, which differ from the ground state's."}, "notes": ["Spin–orbit coupling is left out, which can move the gradients at and beside Ir. In our tests it moved some heavy elements' by next to nothing, and Bi's in Bi₂Se₃ by over half.", "The remaining notes are on the crystal's structure and ground state.", "Tb is calculated as trivalent, with its 4f electrons held in the core, so their moment and levels are left out. Its PAW file is pslibrary's, regenerated with an added f projector that was set by agreement with VASP.", "The ground state's values with spin–orbit coupling are our DFT code's without it, plus the changes that VASP finds in r²SCAN, since our DFT code can't add it with our PAW files that hold 4f electrons in the core."], "structure": {"cell": {"a": 4.27, "b": 8.844, "c": 16.072}, "sites": [["Tb", "4g", 0, 0.2397, 0], ["Tb", "4i", 0, 0, 0.206], ["Ir", "8l", 0, 0.2484, 0.3547], ["Ge", "4i", 0, 0, 0.4225], ["Ge", "4j", 0.5, 0, 0.0767], ["Ge", "8l", 0, 0.3458, 0.201]], "relaxed_in": "r²SCAN", "starting_structure": "a measured one from the Crystallography Open Database"}, "values": {"sites": {"Ir": {"isomer_shift_mm_per_s": 0.17, "quadrupole_splitting_mm_per_s": -2.61, "Vzz_1e21_V_per_m2": -15.5, "asymmetry": 0.76, "Vzz_axis": "towards a neighbouring Ge"}}}, "ground_state": {"method": "r²SCAN", "program": "our DFT code", "energy_above_hull_meV_per_atom": 0, "magnetic_order_without_4f_moments": "none"}, "notes_on_the_results": {"notes": ["The parameters are for atoms at rest. Velocities are for the γ ray of 73 keV. The splitting has the sign of eQVzz, for the ground level's tabulated quadrupole moment Q of +751 mb (Stone, IAEA, INDC(NDS)-0833, 2021).", "By Löwdin's projections in our DFT code, Ir's d orbitals hold 8.08 electrons, and dxy + dx²−y² − (dxz + dyz)/2 − dz² is −0.01, with z along the axis of Vzz. These counts move charge from anions to cations, so they compare only between sites with like neighbours, and to about 0.03 electron. A positive imbalance makes Vzz more positive, but uneven p orbitals, which aren't counted, often outweigh it.", "The isomer shift is against Ir metal, from the density at the nucleus by a straight line that is fitted to the measured shifts of 7 sites. So few sites make the known error itself unsure, and five of them are complex ions, which we calculated in salts of our own choice. Any hyperfine field from the 4f moments of Tb is left out."]}, "run_times": {"this_property": ["Our DFT code, r²SCAN single point with electric field gradients (16 atoms, 640 k-points): 3.2 min on 4 vCPUs (Intel Xeon).", "Our DFT code, r²SCAN single point with electric field gradients on a coarser k-mesh as a check (16 atoms, 288 k-points): 2.7 min on 4 vCPUs (Intel Xeon).", "Our DFT code, r²SCAN single point (16 atoms, 288 k-points): 22 s on 16 vCPUs (AMD EPYC).", "Together these used 30 vCPU-minutes."]}}